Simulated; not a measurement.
{"series": "Capture at the (+2/+1) level of Hf_Al in α-Al₂O₃, alone and with a neighbouring defect", "what_changes": "the neighbour", "about": "These values are gathered from the members' own records, and the series may have further members that aren't given here. A pair of members is compared in the methods that have both. The methods disagree on it if two put it in opposite orders, each by more than any stated margin, and it's otherwise too close to tell if one is within that margin. Signs are counted likewise. A percentage is null where the mean size is within the margin. Agreement between methods doesn't show that they're right.", "quantities": [{"quantity": "the level above the valence band, in eV", "methods_and_checks": ["DFT, in supercells of 120 to 224 sites, with the screened hybrid HSE06, r²SCAN with 1/ε∞ of exact exchange (DD-r²SCAN), the middle-range hybrid HISS and plain r²SCAN. Each has its own band edges and its own curves, along the line between the two charges' minima. A small v is a vacancy. HSE06's levels passed their lab check, missing 55 measured ones, mostly in Si, Ge and GaN, by 0.13 eV on average (10% of the gap), while HISS's and r²SCAN's failed it. HSE06's differences within a host missed by 0.14 eV, nearly their own mean size, its only three in oxides were about 0.4 eV too shallow, and no gate oxide or silicon nitride was checked."], "members": [{"member": "Hf_Al–v_Al", "note": "Its own record has further notes. It's outside the gap in r²SCAN.", "DD-r²SCAN": 1.49, "HISS": 0.94, "r²SCAN": -0.22}, {"member": "Hf_Al–v_O", "note": "Its own record has further notes.", "DD-r²SCAN": 4.51, "HISS": 4.05, "r²SCAN": 2.61}, {"member": "C_Al–Hf_Al", "note": "+1 is never the stable charge.", "DD-r²SCAN": 5.31, "HISS": 4.96, "r²SCAN": 3.41}, {"member": "C_O–Hf_Al", "note": "Its own record has further notes. The search for starts, in HSE06 or r²SCAN, met a state well under its own lowest C_O–Hf_Al(+2), at this charge or another, in which the host had rearranged further or another defect had formed. That state wasn't taken as a start.", "DD-r²SCAN": 3.65, "HISS": 3.17, "r²SCAN": 1.74}, {"member": "Hf_Al–N_O", "note": "Its own record has further notes.", "DD-r²SCAN": 1.83, "HISS": 1.55}, {"member": "Cl_O–Hf_Al", "note": "Its own record has further notes.", "DD-r²SCAN": 7.03, "HISS": 6.65, "r²SCAN": 5.25}, {"member": "Ca_Al–Hf_Al", "note": "Its own record has further notes. It's outside the gap in r²SCAN.", "DD-r²SCAN": 1.32, "HISS": 0.78, "r²SCAN": -0.23}, {"member": "Hf_Al–Zr_Al", "note": "Its own record has further notes.", "DD-r²SCAN": 6.14, "HISS": 5.77, "r²SCAN": 4.28}, {"member": "Hf_Al–La_Al", "note": "Its own record has further notes. It's outside the gap in r²SCAN.", "DD-r²SCAN": 1.43, "HISS": 0.89, "r²SCAN": -0.08}, {"member": "Hf_Al–Hf_Al", "note": "Its own record has further notes.", "DD-r²SCAN": 6.43, "HISS": 6.07, "r²SCAN": 4.51}]}, {"quantity": "the mean of the two charges' relaxation energies, in eV", "methods_and_checks": ["DFT, in supercells of 120 to 224 sites, with the screened hybrid HSE06, r²SCAN with 1/ε∞ of exact exchange (DD-r²SCAN), the middle-range hybrid HISS and plain r²SCAN. Each has its own band edges and its own curves, along the line between the two charges' minima. A small v is a vacancy. These missed their lab check: 20 in HSE06, mostly in GaN, were too large by 0.17 eV on average (53% of their mean), as an offset and not a factor, though changes within a host were good to 28%."], "members": [{"member": "Hf_Al–v_Al", "note": "Its own record has further notes. HSE06's and r²SCAN's rest on an extended curve.", "DD-r²SCAN": 1.63, "HISS": 1.62}, {"member": "Hf_Al–v_O", "note": "Its own record has further notes.", "DD-r²SCAN": 1.43, "HISS": 1.46, "r²SCAN": 1.33}, {"member": "C_Al–Hf_Al", "note": "+1 is never the stable charge.", "DD-r²SCAN": 2.23, "HISS": 2.19, "r²SCAN": 2.01}, {"member": "C_O–Hf_Al", "note": "Its own record has further notes.", "DD-r²SCAN": 1.52, "HISS": 1.52, "r²SCAN": 1.38}, {"member": "Hf_Al–N_O", "note": "Its own record has further notes. r²SCAN's rests on an extended curve.", "DD-r²SCAN": 3.87, "HISS": 4.0, "r²SCAN": 2.91}, {"member": "Cl_O–Hf_Al", "note": "Its own record has further notes.", "DD-r²SCAN": 1.21, "HISS": 1.21, "r²SCAN": 1.11}, {"member": "Ca_Al–Hf_Al", "note": "Its own record has further notes. HSE06's, HISS's and r²SCAN's rest on an extended curve.", "DD-r²SCAN": 1.69, "r²SCAN": 0.74}, {"member": "Hf_Al–Zr_Al", "note": "Its own record has further notes.", "DD-r²SCAN": 1.55, "HISS": 1.53, "r²SCAN": 1.44}, {"member": "Hf_Al–La_Al", "note": "Its own record has further notes. r²SCAN's rests on an extended curve.", "DD-r²SCAN": 1.65, "HISS": 1.63, "r²SCAN": 0.72}, {"member": "Hf_Al–Hf_Al", "note": "Its own record has further notes.", "DD-r²SCAN": 1.58, "HISS": 1.55, "r²SCAN": 1.42}]}, {"quantity": "the classical barrier to capturing an electron, in eV, where the level is in the gap and the curves give one under 2.5", "methods_and_checks": ["DFT, in supercells of 120 to 224 sites, with the screened hybrid HSE06, r²SCAN with 1/ε∞ of exact exchange (DD-r²SCAN), the middle-range hybrid HISS and plain r²SCAN. Each has its own band edges and its own curves, along the line between the two charges' minima. A small v is a vacancy. These missed their lab check: half of 16 in HSE06 were 0.12 to 2.3 eV where the measured activation energy is under 0.09, so a high one doesn't show that the real capture is slow."], "members": [{"member": "Hf_Al–v_Al", "note": "Its own record has further notes. HSE06's is not found, as the level stops moving. In HSE06 the carrier moves to other atoms on the way to the conduction band, and the curves follow it."}, {"member": "Hf_Al–v_O", "note": "Its own record has further notes."}, {"member": "C_Al–Hf_Al", "note": "+1 is never the stable charge."}, {"member": "C_O–Hf_Al", "note": "Its own record has further notes. HSE06's is over 2.5."}, {"member": "Hf_Al–N_O", "note": "Its own record has further notes. HSE06's is 0.5 to 0.9, by where the extension begins. DD-r²SCAN's and HISS's rest on an extended curve. In HSE06 the range of the electron's barrier includes an extension from a point at which two orbitals seem to mix, which tends to be too high."}, {"member": "Cl_O–Hf_Al", "note": "Its own record has further notes. HSE06's, DD-r²SCAN's and HISS's rest on an extended curve."}, {"member": "Ca_Al–Hf_Al", "note": "Its own record has further notes. HSE06's is over 2.5."}, {"member": "Hf_Al–Zr_Al", "note": "Its own record has further notes. HSE06's, DD-r²SCAN's and r²SCAN's rest on an extended curve."}, {"member": "Hf_Al–La_Al", "note": "Its own record has further notes. HSE06's is over 2.5."}, {"member": "Hf_Al–Hf_Al", "note": "Its own record has further notes. HSE06's, DD-r²SCAN's, HISS's and r²SCAN's rest on an extended curve."}]}, {"quantity": "the classical barrier to capturing a hole, in eV, where the level is in the gap and the curves give one under 2.5", "methods_and_checks": ["DFT, in supercells of 120 to 224 sites, with the screened hybrid HSE06, r²SCAN with 1/ε∞ of exact exchange (DD-r²SCAN), the middle-range hybrid HISS and plain r²SCAN. Each has its own band edges and its own curves, along the line between the two charges' minima. A small v is a vacancy. These missed their lab check: half of 16 in HSE06 were 0.12 to 2.3 eV where the measured activation energy is under 0.09, so a high one doesn't show that the real capture is slow."], "members": [{"member": "Hf_Al–v_Al", "note": "Its own record has further notes.", "DD-r²SCAN": 0.0, "HISS": 0.08}, {"member": "Hf_Al–v_O", "note": "Its own record has further notes."}, {"member": "C_Al–Hf_Al", "note": "+1 is never the stable charge."}, {"member": "C_O–Hf_Al", "note": "Its own record has further notes.", "r²SCAN": 0.04}, {"member": "Hf_Al–N_O", "note": "Its own record has further notes."}, {"member": "Cl_O–Hf_Al", "note": "Its own record has further notes. HSE06's is over 2.5."}, {"member": "Ca_Al–Hf_Al", "note": "Its own record has further notes. HSE06's and HISS's rest on an extended curve.", "DD-r²SCAN": 0.01}, {"member": "Hf_Al–Zr_Al", "note": "Its own record has further notes. HSE06's is over 2.5."}, {"member": "Hf_Al–La_Al", "note": "Its own record has further notes. HSE06's, DD-r²SCAN's and HISS's rest on an extended curve.", "DD-r²SCAN": 0.0, "HISS": 0.07}, {"member": "Hf_Al–Hf_Al", "note": "Its own record has further notes. HSE06's is over 2.5."}]}]}